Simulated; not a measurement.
{"series": "Responses to fields and strains: Fluorite oxides with 1 Gd on cation sites and 1 F on anion sites, in a cell of 32 formula units, stress-free", "what_changes": "the host", "about": "These values are gathered from the members' own records, and the series may have further members that aren't given here. A pair of members is compared in the methods that have both. The methods disagree on it if two put it in opposite orders, each by more than any stated margin, and it's otherwise too close to tell if one is within that margin. Signs are counted likewise. A percentage is null where the mean size is within the margin. Agreement between methods doesn't show that they're right.", "quantities": [{"quantity": "the polar phase's mean static permittivity", "methods_and_checks": ["DFT, for one domain at 0 K, from structures that the learned potential PET-MAD proposed. Each functional has its own relaxations. Against measurements, the static permittivity of stress-free cells in r²SCAN+rVV10 had errors of −31 to +145% (8 values) in HfO2 and its alloys and −11 to +27% (6 values) in ZrO2 and its alloys."], "members": [{"member": "Hf0.5Zr0.5O2", "r²SCAN+rVV10": 22.9, "r²SCAN": 23.7, "PBEsol": 24.2, "LDA": 22.7, "HSE06": 22.7}, {"member": "HfO2", "r²SCAN+rVV10": 20.9, "r²SCAN": 21.6, "PBEsol": 22.2, "LDA": 21.0, "HSE06": 20.8}, {"member": "ZrO2", "r²SCAN+rVV10": 24.9, "r²SCAN": 25.7, "PBEsol": 26.2, "LDA": 24.4, "HSE06": 24.7}], "agreement": {"margin": 0.2, "all methods": {"on_each_member's_sign": {"agree": 3, "disagree": 0}, "on_each_pair's_order": {"agree": 3, "disagree": 0}}, "r²SCAN against r²SCAN+rVV10": {"on_each_member's_sign": {"agree": 3, "disagree": 0}, "on_each_pair's_order": {"agree": 3, "disagree": 0}, "mean_difference": 0.767, "mean_absolute_difference_as_percent_of_the_mean_size": 3.3, "mean_absolute_difference_in_changes_between_members_as_percent_of_their_mean_size": 2.5}, "PBEsol against r²SCAN+rVV10": {"on_each_member's_sign": {"agree": 3, "disagree": 0}, "on_each_pair's_order": {"agree": 3, "disagree": 0}, "mean_difference": 1.3, "mean_absolute_difference_as_percent_of_the_mean_size": 5.7, "mean_absolute_difference_in_changes_between_members_as_percent_of_their_mean_size": 0.0}, "LDA against r²SCAN+rVV10": {"on_each_member's_sign": {"agree": 3, "disagree": 0}, "on_each_pair's_order": {"agree": 3, "disagree": 0}, "mean_difference": -0.2, "mean_absolute_difference_as_percent_of_the_mean_size": 1.2, "mean_absolute_difference_in_changes_between_members_as_percent_of_their_mean_size": 15.0}, "HSE06 against r²SCAN+rVV10": {"on_each_member's_sign": {"agree": 3, "disagree": 0}, "on_each_pair's_order": {"agree": 3, "disagree": 0}, "mean_difference": -0.167, "mean_absolute_difference_as_percent_of_the_mean_size": 0.7, "mean_absolute_difference_in_changes_between_members_as_percent_of_their_mean_size": 2.5}}}, {"quantity": "the polar phase's e33, in C/m²", "methods_and_checks": ["DFT, for one domain at 0 K, from structures that the learned potential PET-MAD proposed. Each functional has its own relaxations. Signs are for an axis along the polarisation, as counted from the fluorite structure. This quantity wasn't checked against measurements in HfO2 or ZrO2."], "members": [{"member": "Hf0.5Zr0.5O2", "r²SCAN+rVV10": -1.53, "r²SCAN": -1.38, "PBEsol": -1.43, "LDA": -1.61, "HSE06": -1.34}, {"member": "HfO2", "r²SCAN+rVV10": -1.41, "r²SCAN": -1.29, "PBEsol": -1.33, "LDA": -1.46, "HSE06": -1.3}, {"member": "ZrO2", "r²SCAN+rVV10": -1.65, "r²SCAN": -1.47, "PBEsol": -1.53, "LDA": -1.75, "HSE06": -1.39}], "agreement": {"margin": 0.015, "all methods": {"on_each_member's_sign": {"agree": 3, "disagree": 0}, "on_each_pair's_order": {"agree": 3, "disagree": 0}}, "r²SCAN against r²SCAN+rVV10": {"on_each_member's_sign": {"agree": 3, "disagree": 0}, "on_each_pair's_order": {"agree": 3, "disagree": 0}, "mean_difference": 0.15, "mean_absolute_difference_as_percent_of_the_mean_size": 9.8, "mean_absolute_difference_in_changes_between_members_as_percent_of_their_mean_size": 25.0}, "PBEsol against r²SCAN+rVV10": {"on_each_member's_sign": {"agree": 3, "disagree": 0}, "on_each_pair's_order": {"agree": 3, "disagree": 0}, "mean_difference": 0.1, "mean_absolute_difference_as_percent_of_the_mean_size": 6.5, "mean_absolute_difference_in_changes_between_members_as_percent_of_their_mean_size": 16.7}, "LDA against r²SCAN+rVV10": {"on_each_member's_sign": {"agree": 3, "disagree": 0}, "on_each_pair's_order": {"agree": 3, "disagree": 0}, "mean_difference": -0.0767, "mean_absolute_difference_as_percent_of_the_mean_size": 5.0, "mean_absolute_difference_in_changes_between_members_as_percent_of_their_mean_size": 20.8}, "HSE06 against r²SCAN+rVV10": {"on_each_member's_sign": {"agree": 3, "disagree": 0}, "on_each_pair's_order": {"agree": 3, "disagree": 0}, "mean_difference": 0.187, "mean_absolute_difference_as_percent_of_the_mean_size": 12.2, "mean_absolute_difference_in_changes_between_members_as_percent_of_their_mean_size": 62.5}}}, {"quantity": "the polar phase's d33 with its plane clamped, in pm/V", "methods_and_checks": ["DFT, for one domain at 0 K, from structures that the learned potential PET-MAD proposed. Each functional has its own relaxations. Signs are for an axis along the polarisation, as counted from the fluorite structure. This quantity wasn't checked against measurements in HfO2 or ZrO2."], "members": [{"member": "Hf0.5Zr0.5O2", "r²SCAN+rVV10": -4.03, "r²SCAN": -3.59, "PBEsol": -3.9, "LDA": -4.24, "HSE06": -3.38}, {"member": "HfO2", "r²SCAN+rVV10": -3.54, "r²SCAN": -3.22, "PBEsol": -3.49, "LDA": -3.7, "HSE06": -3.2}, {"member": "ZrO2", "r²SCAN+rVV10": -4.48, "r²SCAN": -3.94, "PBEsol": -4.29, "LDA": -4.75, "HSE06": -3.57}], "agreement": {"margin": 0.05, "all methods": {"on_each_member's_sign": {"agree": 3, "disagree": 0}, "on_each_pair's_order": {"agree": 3, "disagree": 0}}, "r²SCAN against r²SCAN+rVV10": {"on_each_member's_sign": {"agree": 3, "disagree": 0}, "on_each_pair's_order": {"agree": 3, "disagree": 0}, "mean_difference": 0.433, "mean_absolute_difference_as_percent_of_the_mean_size": 10.8, "mean_absolute_difference_in_changes_between_members_as_percent_of_their_mean_size": 23.4}, "PBEsol against r²SCAN+rVV10": {"on_each_member's_sign": {"agree": 3, "disagree": 0}, "on_each_pair's_order": {"agree": 3, "disagree": 0}, "mean_difference": 0.123, "mean_absolute_difference_as_percent_of_the_mean_size": 3.1, "mean_absolute_difference_in_changes_between_members_as_percent_of_their_mean_size": 14.9}, "LDA against r²SCAN+rVV10": {"on_each_member's_sign": {"agree": 3, "disagree": 0}, "on_each_pair's_order": {"agree": 3, "disagree": 0}, "mean_difference": -0.213, "mean_absolute_difference_as_percent_of_the_mean_size": 5.3, "mean_absolute_difference_in_changes_between_members_as_percent_of_their_mean_size": 11.7}, "HSE06 against r²SCAN+rVV10": {"on_each_member's_sign": {"agree": 3, "disagree": 0}, "on_each_pair's_order": {"agree": 3, "disagree": 0}, "mean_difference": 0.633, "mean_absolute_difference_as_percent_of_the_mean_size": 15.8, "mean_absolute_difference_in_changes_between_members_as_percent_of_their_mean_size": 60.6}}}, {"quantity": "the tetragonal phase's mean static permittivity", "methods_and_checks": ["DFT, for one domain at 0 K, from structures that the learned potential PET-MAD proposed. Each functional has its own relaxations. Against measurements, the static permittivity of stress-free cells in r²SCAN+rVV10 had errors of −31 to +145% (8 values) in HfO2 and its alloys and −11 to +27% (6 values) in ZrO2 and its alloys."], "members": [{"member": "Hf0.5Zr0.5O2", "r²SCAN+rVV10": 66.0, "r²SCAN": 88.9, "PBEsol": 69.7, "LDA": 46.8, "HSE06": 73.3}, {"member": "HfO2", "note": "Its own record lists a doubt. In r²SCAN+rVV10 the tetragonal cell would deform if it were wholly free, so its permittivity is only that of a held cell. The other methods weren't tested for that.", "LDA": 61.5}, {"member": "ZrO2", "r²SCAN+rVV10": 49.5, "r²SCAN": 58.9, "PBEsol": 52.7, "LDA": 40.1, "HSE06": 56.1}]}, {"quantity": "the monoclinic phase's mean static permittivity", "methods_and_checks": ["DFT, for one domain at 0 K, from structures that the learned potential PET-MAD proposed. Each functional has its own relaxations. Against measurements, the static permittivity of stress-free cells in r²SCAN+rVV10 had errors of −31 to +145% (8 values) in HfO2 and its alloys and −11 to +27% (6 values) in ZrO2 and its alloys."], "members": [{"member": "Hf0.5Zr0.5O2", "r²SCAN+rVV10": 18.4, "r²SCAN": 18.8, "PBEsol": 19.3, "LDA": 18.3, "HSE06": 18.1}, {"member": "HfO2", "r²SCAN+rVV10": 17.2, "r²SCAN": 17.6, "PBEsol": 18.1, "LDA": 17.3, "HSE06": 16.9}, {"member": "ZrO2", "r²SCAN+rVV10": 19.7, "r²SCAN": 20.0, "PBEsol": 20.5, "LDA": 19.3, "HSE06": 19.2}], "agreement": {"margin": 0.2, "all methods": {"on_each_member's_sign": {"agree": 3, "disagree": 0}, "on_each_pair's_order": {"agree": 3, "disagree": 0}}, "r²SCAN against r²SCAN+rVV10": {"on_each_member's_sign": {"agree": 3, "disagree": 0}, "on_each_pair's_order": {"agree": 3, "disagree": 0}, "mean_difference": 0.367, "mean_absolute_difference_as_percent_of_the_mean_size": 2.0, "mean_absolute_difference_in_changes_between_members_as_percent_of_their_mean_size": 4.0}, "PBEsol against r²SCAN+rVV10": {"on_each_member's_sign": {"agree": 3, "disagree": 0}, "on_each_pair's_order": {"agree": 3, "disagree": 0}, "mean_difference": 0.867, "mean_absolute_difference_as_percent_of_the_mean_size": 4.7, "mean_absolute_difference_in_changes_between_members_as_percent_of_their_mean_size": 4.0}, "LDA against r²SCAN+rVV10": {"on_each_member's_sign": {"agree": 3, "disagree": 0}, "on_each_pair's_order": {"agree": 3, "disagree": 0}, "mean_difference": -0.133, "mean_absolute_difference_as_percent_of_the_mean_size": 1.1, "mean_absolute_difference_in_changes_between_members_as_percent_of_their_mean_size": 20.0}, "HSE06 against r²SCAN+rVV10": {"on_each_member's_sign": {"agree": 3, "disagree": 0}, "on_each_pair's_order": {"agree": 3, "disagree": 0}, "mean_difference": -0.367, "mean_absolute_difference_as_percent_of_the_mean_size": 2.0, "mean_absolute_difference_in_changes_between_members_as_percent_of_their_mean_size": 8.0}}}]}